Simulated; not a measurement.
{"formula": "MnGa2Br2Cl6", "space_group": "C2/m", "property": "relaxed structure and formation energy", "method": {"name": "r²SCAN+U+rVV10 (U = 1.7 eV on Mn)", "program": "dft", "known_error": "On oxides and halides with a U in our tests, it missed measured formation enthalpies by 0.03 eV per atom and volumes by 2% on average. Its competing phases and elements may have used any of our builds. Put on one zero, their energies agreed within 0.13 meV per atom in nine of ten, but about one magnetic run in fifty ended in another state."}, "notes": ["A learned potential took the relaxation's first steps, and DFT finished it. No distortion of lower symmetry was looked for, except any that an order of spins or orbitals brings, so the crystal may be unstable against one.", "The hull is built from a list of measured and predicted phases of these elements, in the same method. Most of those were relaxed by a learned potential and then loosely by DFT, which in a few left the potential's cell as it was.", "The energies of the metals with a U, and of O₂, F₂ and Cl₂, each have a shift that is fitted to measured formation enthalpies.", "A label such as Cl1 counts that element's sites, in the structure's order.", "Our list of phases has no other structure of this formula, so none was compared.", "Its gap is called direct or indirect in the zone of the magnetic cell, which is twice as large as the crystal's primitive cell and folds its bands.", "In our tests on five chlorides and bromides, the gap in r²SCAN with a U was up to 1.5 eV too narrow.", "r²SCAN+U+rVV10 can choose the wrong magnetic order, or give one to a crystal that really has none."], "caution": "Some of these results are doubtful; see the notes after them.", "values": {"formation_energy_eV_per_atom": -1.302, "energy_above_hull_meV_per_atom": 1, "band_gap_eV": 3.92, "gap_is_direct": true, "least_direct_gap_eV": 3.92, "density_g_per_cm3": 3.12, "volume_Å3_per_atom": 27.4, "magnetic_order": "antiferromagnetic", "kind_of_order_is_decided_in_this_method": false, "net_moment_μB_per_formula_unit": 0.0, "dimensions_of_bonding": 1, "is_polar": false, "nearest_neighbours_Å": {"Ga–Cl": 2.21, "Ga–Br": 2.27, "Mn–Cl": 2.55}, "neighbours": {"Mn": "6 Cl (4 at 2.55 and 2 at 2.57 Å) [MnCl₆ octahedron, angles 83 to 97°]", "Ga": "3 Cl (1 at 2.21 and 2 at 2.22 Å) and 1 Br at 2.27 Å [GaCl₃Br tetrahedron, angles 98 to 115°]", "Br": "1 Ga at 2.27 Å", "Cl1": "1 Ga at 2.21 Å and 1 Mn at 2.57 Å (Ga–Cl–Mn 128°)", "Cl2": "1 Ga at 2.22 Å and 1 Mn at 2.55 Å (Ga–Cl–Mn 88°)"}, "shortest_distances_of_other_pairs_Å": {"Mn–Ga": 3.33}, "lowest_mixture_of_other_formulas": [{"formula": "MnGa2Cl8", "space_group": "C2/c", "share_of_atoms": 0.667, "formation_energy_eV_per_atom": -1.399, "structure_is_from": "Alexandria"}, {"formula": "GaBr3", "space_group": "P2_1/c", "share_of_atoms": 0.242, "formation_energy_eV_per_atom": -0.912, "structure_is_from": "the Materials Project"}, {"formula": "MnCl2", "space_group": "R-3m", "share_of_atoms": 0.091, "formation_energy_eV_per_atom": -1.635, "structure_is_from": "the Materials Project"}], "energy_above_that_mixture_meV_per_atom": 1}, "structure": {"cell": {"a": 12.009, "b": 8.458, "c": 5.953, "beta": 94.5}, "sites": [["Mn", "2a", 0, 0, 0], ["Ga", "4i", 0.1959, 0, 0.6346], ["Br", "4i", 0.3796, 0, 0.7546], ["Cl", "4i", 0.1806, 0, 0.2624], ["Cl", "8j", 0.0973, 0.199, 0.7608]], "relaxed_in": "r²SCAN+U+rVV10 (U = 1.7 eV on Mn)", "before_relaxation": {"source": "a calculated one from the Open Quantum Materials Database", "space_group": "C2/m", "cell": {"a": 11.889, "b": 9.787, "c": 6.039, "beta": 94.76}, "sites": [["Mn", "2a", 0, 0, 0], ["Ga", "4i", 0.1992, 0, 0.6426], ["Br", "4i", 0.386, 0, 0.7671], ["Cl", "4i", 0.1822, 0, 0.2736], ["Cl", "8j", 0.0982, 0.1729, 0.7716]]}}, "notes_on_the_results": {"notes": ["The lowest orders that were compared lie within 1 meV per magnetic atom of each other, so in this method the crystal would order only below about 10 K, if at all, unless other pairs of spins couple more strongly.", "Through its 6 Cl, Mn shares edges with 2 Ga, and corners with 2 Ga. Through its 1 Br and 3 Cl, Ga shares an edge with 1 Mn, and a corner with 1 Mn.", "The strongest bonds, judged by their lengths, form chains, and the shortest contact between those is Br–Cl at 3.65 Å.", "The formation energy is relative to Mn's fitted energy, α-Ga, solid Br₂ and Cl₂'s fitted energy.", "The magnetic order is undecided, since the lowest states are too close to rank with confidence.", "The gap depends on the order: in r²SCAN+U+rVV10 and on the same k-points, another state, with a net moment of 5.0 μB per formula unit, has a gap that is 0.09 eV narrower.", "Occupations of the d shells' natural orbitals, out of 1 for each spin, with U = 1.7 eV on Mn: Mn, majority 1.00 × 4, 0.99 and minority 0.10, 0.09, 0.02 × 3."]}, "run_times": {"relaxation_and_ground_state": ["The learned potential PET-OMat, first guess at the structure, which DFT may not use (11 atoms): 12 s on 4 vCPUs (AMD EPYC).", "r²SCAN+U+rVV10 single point, 6 runs (11 atoms, spin-polarised): from 14 s (30 k-points, light settings) to 35 s (30 k-points) on 4 vCPUs (Intel Xeon), summing to 2.0 min.", "r²SCAN+U+rVV10 single point, 10 runs (spin-polarised, light settings): from 4 s (22 atoms, 12 k-points) to 16 s (22 atoms, 32 k-points) on 16 vCPUs, summing to 90 s.", "r²SCAN+U+rVV10 relaxation, 5 runs (spin-polarised): from 8 s (11 atoms, 30 k-points, 2 steps) to 18 s (11 atoms, 144 k-points, 2 steps) on 16 vCPUs, summing to 59 s.", "r²SCAN+U+rVV10 single point with band energies, 2 runs (22 atoms, 72 k-points, spin-polarised): 23 s (bands at 13 k-points) and 58 s (bands at 46 k-points) on 16 vCPUs (Intel Xeon).", "Together these used 70 vCPU-minutes."]}}